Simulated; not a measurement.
{"formula": "Fe2NiIr5", "space_group": "I4/mmm", "property": "Bader charges", "method": {"name": "r²SCAN, with Bader's analysis of the density", "program": "our DFT code", "known_error": "In our tests on over 100 crystals, our DFT code's and VASP's mean charges of an element differed by 0.01 e in the median, and by about 0.3 e at most, in perchlorates, where our DFT code's match a calculation with all the electrons."}, "notes": ["Sites are numbered by element in the order of the structure's list, and are given only where an element's atoms differ by 0.05 e or more.", "A Bader charge is not an oxidation state: in a salt it's usually smaller, and in an alloy it also counts how the atoms share the space.", "Our own script averages the atoms' charges, and gives any maximum of the density on a bond between two like atoms of a non-metal or metalloid to those atoms.", "Electrons between the atoms, as in an electride, count as an atom's unless the density has a maximum there.", "The values leave out spin–orbit coupling.", "The remaining notes are on the crystal's structure and ground state.", "r²SCAN puts the magnetic metals Cr, Fe and Co too low in energy beside many of their compounds, so one that has been made can seem unstable, most of all where that element is among its competing phases.", "r²SCAN can give a metal moments that are too large, or that the real one lacks, and can choose the wrong order."], "structure": {"cell": {"a": 5.381, "c": 7.392}, "sites": [["Fe", "4c", 0, 0.5, 0], ["Ni", "2a", 0, 0, 0], ["Ir", "2b", 0, 0, 0.5], ["Ir", "8f", 0.25, 0.25, 0.25]], "relaxed_in": "r²SCAN", "starting_structure": "a calculated one from the Alexandria database"}, "values": {"mean_charges_e": {"Fe": 0.87, "Ni": 0.2, "Ir": -0.39}, "charges_of_unlike_sites_e": {"Ir1": -0.29, "Ir2": -0.41}, "mean_basin_volumes_Å3": {"Fe": 9.1, "Ni": 10.4, "Ir": 15.7}}, "ground_state": {"method": "r²SCAN", "program": "our DFT code", "energy_above_hull_meV_per_atom": 42, "magnetic_order": "antiferromagnetic"}, "run_times": {"this_property": ["Our DFT code, r²SCAN single point with Bader charges (16 atoms, 400 k-points, spin-polarised): 25 s on 16 vCPUs (AMD EPYC)."]}}